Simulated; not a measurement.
{"formula": "YbIn3", "space_group": "Pm-3m", "property": "relaxed structure and ground state", "method": {"name": "HSEsol", "program": "dft", "in_general": "The crystal is relaxed with density functional theory in a plane-wave PAW code, using HSEsol, a hybrid of PBEsol with a quarter of exact exchange at short range, with spin. DFT starts from a learned potential's guess (PET-MAD or PET-OMat) where that lies near the starting structure, and from the starting structure too where the guess goes far. A few collinear magnetic orders are tried wherever a moment survives, and the relaxation keeps the starting symmetry unless such an order lowers it. All this is at 0 K, for perfectly ordered crystals, without zero-point energy, spin–orbit coupling, a Hubbard U or long-range dispersion forces. Here r²SCAN relaxes each crystal first and searches its magnetic orders. HSEsol then relaxes it again on a coarser k-mesh, and its energy is corrected to the usual mesh by the change that r²SCAN shows between the two. In HSE06, where we tested it, that leaves an error of about 2 meV per atom in an insulator, and up to 20 in a metal. Where both functionals give a crystal no moments and a gap of over 0.15 eV, and r²SCAN shows that the coarser mesh displaces its structure, that is corrected in the same way.", "caveats": ["HSEsol keeps HSE06's screening length, which HSE06's authors chose partly by its agreement with 13 solids' measured band gaps."]}, "notes": ["Yb's 4f electrons are in the valence. Functionals often place such levels poorly, and we haven't tested HSEsol on them.", "HSEsol began from r²SCAN's result, and ran on a coarser k-mesh. Its energy is corrected to the usual mesh by the change that r²SCAN shows between the two, which in a metal leaves it uncertain by 5 to 20 meV per atom."], "structure": {"cell": {"a": 4.599}, "sites": [["Yb", "1a", 0, 0, 0], ["In", "3c", 0, 0.5, 0.5]], "relaxed_in": "HSEsol", "starting_structure": "a measured one from the Crystallography Open Database", "before_relaxation": {"space_group": "Pm-3m", "cell": {"a": 4.611}, "sites": [["Yb", "1a", 0, 0, 0], ["In", "3c", 0, 0.5, 0.5]]}}, "values": {"volume_Å3_per_atom": 24.32, "density_g_per_cm3": 8.83, "formation_energy_eV_per_atom": -0.412, "band_gap_eV": 0.0, "magnetic_order": "none"}, "measured": ["Measured at an unlisted temperature: a = 4.611 Å (Buschow et al., Journal of Chemical Physics 50, 137, 1969; COD 1537967). The relaxed volume is 0.8% smaller."], "notes_on_the_results": {"notes": ["Relaxed YbIn₃: space group Pm-3m, 4 atoms in the primitive cell, 24.32 Å³ per atom, 8.83 g/cm³", "Neighbours: Yb has 12 In at 3.25 Å [cuboctahedron]. In has 4 Yb at 3.25 Å and 8 In at 3.25 Å [cuboctahedron].", "Formation energy: −0.412 eV per atom, from fcc Yb (space group Fm-3m) and tetragonal In (space group I4/mmm).", "Magnetism: no moments. No lower state with moments came from a search in r²SCAN.", "r²SCAN had relaxed the crystal to 24.42 Å³ per atom.", "Band gap (HSEsol): none, so it is a metal."]}, "run_times": {"this_calculation": ["r²SCAN single point, 10 runs: from 3 s (4 atoms, 256 k-points) to 75 s (8 atoms, 250 k-points, spin-polarised, light settings) on 4 vCPUs (AMD EPYC), summing to 3.0 min.", "r²SCAN relaxation, 2 runs (4 atoms): 22 s (500 k-points, 5 steps) and 38 s (2,000 k-points, 4 steps) on 4 vCPUs (AMD EPYC).", "HSEsol relaxation (4 atoms, 256 k-points, 3 steps): 37 s on 16 vCPUs (AMD EPYC).", "Together these used 26 vCPU-minutes."]}}